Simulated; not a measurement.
{"formula": "AuSc4Se2S", "space_group": "P2/m", "property": "electric field gradients and quadrupole couplings", "method": {"name": "r²SCAN", "program": "dft", "known_error": "These runs use's own PAW data, which differ from the ground state's."}, "notes": ["The gradients are for atoms at rest. Vzz is the tensor's principal value of largest size. A coupling is the size of eQVzz/h, for the isotope's tabulated quadrupole moment Q (Stone, IAEA, INDC(NDS)-0833, 2021). A site's number counts its element's sites in the structure's order.", "Spin–orbit coupling is left out, which can move the gradients at and beside Au. In our tests it moved some heavy elements' by next to nothing, and Bi's in Bi₂Se₃ by over half."], "caution": "Some of these results are doubtful; see the notes after them.", "structure": {"cell": {"a": 6.685, "b": 3.762, "c": 6.767, "beta": 108.55}, "sites": [["Au", "1a", 0, 0, 0], ["Sc", "2m", 0.2364, 0, 0.741], ["Sc", "2n", 0.2421, 0.5, 0.2522], ["Se", "1e", 0.5, 0.5, 0], ["Se", "1g", 0.5, 0, 0.5], ["S", "1f", 0, 0.5, 0.5]], "relaxed_in": "r²SCAN", "starting_structure": "a calculated one from the Alexandria database"}, "values": {"sites": {"Au": {"Vzz_1e21_V_per_m2": 23.9, "asymmetry": 0.9, "Vzz_axis": "along b", "isotope": "197Au", "quadrupole_coupling_size_MHz": 315, "highest_NQR_line_MHz": 178}, "Sc1": {"Vzz_1e21_V_per_m2": -2.37, "asymmetry": 0.31, "isotope": "45Sc", "quadrupole_coupling_size_MHz": 12.6, "highest_NQR_line_MHz": 2.67}, "Sc2": {"Vzz_1e21_V_per_m2": 1.53, "asymmetry": 0.1, "isotope": "45Sc", "quadrupole_coupling_size_MHz": 8.16, "highest_NQR_line_MHz": 1.75}, "Se1": {"Vzz_1e21_V_per_m2": 3.37, "asymmetry": 0.07}, "Se2": {"Vzz_1e21_V_per_m2": 2.57, "asymmetry": 0.66}, "S": {"Vzz_1e21_V_per_m2": 1.1, "asymmetry": 0.88, "isotope": "33S", "quadrupole_coupling_size_MHz": 1.85, "highest_NQR_line_MHz": 1.04}}}, "ground_state": {"method": "r²SCAN", "program": "dft", "energy_above_hull_meV_per_atom": 77, "magnetic_order": "none"}, "notes_on_the_results": {"notes": ["By Löwdin's projections in the DFT code, Au's d orbitals hold 9.54 electrons, and dxy + dx²−y² − (dxz + dyz)/2 − dz² is −0.01, with z along the axis of Vzz. These counts move charge from anions to cations, so they compare only between sites with like neighbours, and to about 0.03 electron. A positive imbalance makes Vzz more positive, but uneven p orbitals, which aren't counted, often outweigh it.", "The gradient at Au is less sure than the known error says. Those of linear gold(I) were 11 to 38% too small, and those of square-planar gold(III) up to 1.9 mm/s off, most of all where the measured one is near zero.", "At Sc1, Sc2, Se1, Se2 and S, a coarser mesh of k-points may change the gradient by up to a quarter, or by 0.04 × 10²¹ V/m² where it is small.", "Where the asymmetry is near 1, Vzz's sign and axis say little."]}, "run_times": {"this_property": ["r²SCAN single point with electric field gradients (8 atoms, 2,376 k-points): 2.1 min on 16 vCPUs (Intel Xeon).", "r²SCAN single point with electric field gradients on a coarser k-mesh as a check (8 atoms, 1,152 k-points): 94 s on 4 vCPUs (Intel Xeon).", "r²SCAN single point (8 atoms, 560 k-points): 44 s on 16 vCPUs (Intel Xeon).", "Together these used 52 vCPU-minutes."]}}